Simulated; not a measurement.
{"formula": "Hf2Ni4ZnIn", "space_group": "P-3m1", "property": "plasma frequency and Fermi velocity", "method": {"name": "r²SCAN", "program": "The DFT code and BoltzTraP2 26.3.1", "known_error": "In our tests on 28 metals, its plasma frequencies missed the measured ones by 13% in the median and were mostly too high, most of all in the magnets Fe and FeSn, at 1.7 and 2.6 times the measured."}, "notes": ["BoltzTraP2 interpolated the bands from 202 irreducible k-points. The sums over the Fermi surface are at 300 K, without spin–orbit coupling. The plasma frequency is Drude's, unscreened. All electrons are taken to have one mean free path λ, which isn't calculated. Correlations that make electrons heavier are left out."], "values": {"plasma_frequency_eV": 4.58, "rms_fermi_velocity_1e5_m_per_s": 4.15, "resistivity_times_mean_free_path_1e-16_ohm_m2": 10.4, "lowest_plasma_frequency_eV": 4.25, "highest_plasma_frequency_eV": 4.73, "resistivity_times_mean_free_path_along_best_axis_1e-16_ohm_m2": 9.59, "resistivity_times_mean_free_path_along_worst_axis_1e-16_ohm_m2": 12.6}, "structure": {"cell": {"a": 4.162, "c": 7.939}, "sites": [["Hf", "2d", "1/3", "2/3", 0.2421], ["Ni", "2d", "1/3", "2/3", 0.597], ["Ni", "2d", "1/3", "2/3", 0.9154], ["Zn", "1a", 0, 0, 0], ["In", "1b", 0, 0, 0.5]], "relaxed_in": "r²SCAN", "starting_structure": "a calculated one from the Open Quantum Materials Database"}, "ground_state": {"method": "r²SCAN", "program": "dft", "energy_above_hull_meV_per_atom": 44, "magnetic_order": "none"}, "notes_on_the_results": {"notes": ["The plasma frequency is 4.73 eV in the ab plane and 4.25 along c, with a root mean square of 4.58. On their own k-mesh, these sums have 0.69 states per eV and atom at the Fermi level.", "The resistivity times λ is 9.59 × 10⁻¹⁶ Ω m² in the ab plane and 12.6 along c, with a harmonic mean of 10.4."]}, "run_times": {"this_property": ["r²SCAN single point with band energies (8 atoms, 450 k-points, bands at 84 k-points): 20 s on 4 vCPUs (AMD EPYC).", "r²SCAN single point with band energies, 2 runs (8 atoms, 450 k-points): 15 s (bands at 202 k-points) and 18 s (bands at 320 k-points) on 16 vCPUs (AMD EPYC).", "BoltzTraP2, band interpolation and Boltzmann transport, 2 runs (8 atoms, 5 bands): 4 s (84 irreducible k-points) and 5 s (202 irreducible k-points) on 4 vCPUs (Intel Xeon).", "Together these used 11 vCPU-minutes."]}}